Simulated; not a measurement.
{"formula": "BaNiZrS3", "space_group": "Cmcm", "property": "optical response and colour of a metal", "method": {"name": "r²SCAN", "program": "dft", "known_error": "In our tests on 21 metals, its reflectance near 633 nm missed the measured one by 4 percentage points in the median, but by 19 to 28 in copper, TiN and AuAl₂, and in an earlier test by 38 in VN."}, "notes": ["The spectrum is that of independent particles, without local fields or spin–orbit coupling. The free electrons' damping isn't calculated, but taken as 0.1 eV. The transitions between bands are smeared by 0.1 eV, and their lifetimes, which would smooth peaks and dips, are left out.", "A reflectance is a flat surface's at normal incidence, and the colour is that of its mirror reflection in daylight. They and ε are means over polarisations. The film is free-standing and has that mean ε, and the sunlight is AM1.5G. The sphere is far smaller than the wavelength, and a value for a range is a mean over photon energy. The dip is the lowest clear local minimum from 390 to 750 nm, and its place is only rough."], "caution": "Some of these results are doubtful; see the notes after them.", "structure": {"cell": {"a": 3.79, "b": 13.561, "c": 9.655}, "sites": [["Ba", "4c", 0, 0.2592, 0.25], ["Ni", "4c", 0, 0.5313, 0.25], ["Zr", "4a", 0, 0, 0], ["S", "4c", 0, 0.938, 0.25], ["S", "8f", 0, 0.3723, 0.5588]], "relaxed_in": "r²SCAN", "starting_structure": "a calculated one from the Alexandria database"}, "values": {"unscreened_plasma_energy_of_free_electrons_eV": null, "polarisation_of_plasmon_and_onset": "none, as they are those of the mean ε", "lowest_plasmon_eV": null, "interband_onset_eV": null, "reflectance_percent": {"450 nm": 36, "550 nm": 36, "633 nm": 38, "650 nm": 39}, "permittivity_at_633_nm": {"ε1": 7.3, "ε2": 11}, "dip_in_reflectance": {"wavelength_nm": 400, "reflectance_percent": 23}, "interband_ε2": {"0.5 eV": 4.3, "0.75 eV": 5.2, "1 eV": 5.0, "1.25 eV": 5.0, "1.5 eV": 7.5, "2 eV": 11, "3 eV": 4.2, "5 eV": 5.7}, "colour_CIELAB": {"L*": 67, "a*": 2, "b*": 2, "C*": 3}, "sunlight_absorbed_by_an_opaque_piece_percent": 64, "daylight_through_a_10_nm_film_percent": 40, "width_of_hyperbolic_range_eV": 0.0, "absorption_of_a_small_sphere_in_water_um2_per_um3": {"400 to 700 nm": 15, "700 to 1350 nm": 2.8}, "mean_interband_ε2_from_800_to_2500_nm": 5.4}, "ground_state": {"method": "r²SCAN", "program": "dft", "energy_above_hull_meV_per_atom": 17, "magnetic_order": "none"}, "notes_on_the_results": {"notes": ["In this method it is a semimetal, whose few free carriers depend on how the Fermi level is smeared. Their plasma energy comes out about 0.5 eV (0.6 along a, 0.2 along b and 0.5 along c), which is too rough to count as a value, and the plasmon gets none either.", "Up to 8 eV, the mean ε₂ of the transitions between bands has local peaks of 15 at 1.8 eV and 8.1 at 6.1 eV. It is already over 1 at 0.3 eV, the lowest energy that is looked at, so no onset is given.", "At 633 nm, by axis, ε is 5.2 + 9.7i along a, 10 + 3.5i along b and 6.7 + 21i along c. Depending on the polarisation, it reflects 36% along a, 29% along b and 50% along c, a contrast of 22 points by the unrounded values.", "Between 0.5 and 5 eV, a small sphere of it in water absorbs with its most prominent peak at 2.92 eV, where its cross-section for each volume is 34 μm² per μm³ and ε is −2.2 + 3.5i for the polarisation that absorbs most. The sphere's plasmon needs ε₁ near −3.5 and a small ε₂.", "From 2.19 eV to 3.02 eV, ε₁ is negative for one polarisation and positive for another, and that is the widest of several such stretches. But to count as hyperbolic it has to be larger in size than ε₂ in both, and no such range is 0.05 eV wide. Within that stretch it comes nearest at 2.84 eV, where ε is 5.7 + 6.6i along a, 7.1 + 3.8i along b and −3.6 + 5.0i along c.", "The remaining notes are on the crystal's structure and ground state.", "The ground state's bands, in r²SCAN, touch or overlap only slightly, and that functional can close a real gap."]}, "run_times": {"this_property": ["r²SCAN single point with independent-particle optics (12 atoms, 288 k-points, 144-point k-mesh for the optics, 159 bands, k·p interpolation between the k-points): 1.9 min on 4 vCPUs (AMD EPYC)."]}}